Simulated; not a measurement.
{"material": "amorphous Ga₂Zr₂O₇ on GaN", "family": "amorphous insulators on GaN and silicon carbide", "design": {"channel": "GaN", "host": "Zr", "guest": "Ga", "share": 0.5, "nitrogen": 0}, "what": "one periodic stack of amorphous Ga₂Zr₂O₇ and GaN(0001), with two interfaces", "formula": "Ga140Zr20H18N120O79", "method": "Quenched from the melt with the learned potential PET-MAD, and partly relaxed in r²SCAN with the channel's inner planes held. The barriers use this stack's line-up, HSE06 edges for the channel, and dielectric-dependent PBE0 edges for the vibrating glass. The channel is two mirrored halves, whose backs are capped with hydrogen and face each other across a gap.", "check_against_measurements": {"summary": "Barriers for holes were compared with 18 photoemission values from three groups, mostly of simple oxides on GaN. A change of insulator within one group's values was 0.63 eV off, against 1.03 eV for predicting no change, but among the metal oxides alone it was hardly better than predicting no change. Barriers for electrons failed the same check (1.6 eV off, no better than no change), and oxynitrides, the interface's own dipole and the other properties are unchecked.", "properties": {"barrier for holes": {"bar": "missed, with an error in a change of 0.63 eV, where 0.5 was allowed and predicting no change gives 1.03", "least_change_taken_as_resolved": "0.65 eV"}}, "failed": {"barrier for electrons": "an error in a change of 1.63 eV, against a bar of 0.50 and 1.60 for predicting no change"}}, "known_limit": "Against 12 measured cases on GaN and SiC, ten of this method's conduction edges were within about 0.8 eV, as often high as low. MgO's was about 3 eV too low, and that of an oxide of Al and Ti 1.5 eV too high. So a change in the barrier for electrons between insulators was no better than predicting none.", "caveats": ["By our own rule, a cell is partly crystallised if its cations' strongest Bragg peak is over half a perfect crystal's. Glassy ones have 0.15 to 0.4 of it, and some lie between.", "The hybrid's gaps of these glasses can miss those of real films by about 2 eV either way. Silica's is 9.9 eV against a measured 8.9 (Afanas'ev and Stesmans, 2000), and MgO's barriers on GaN are 2.3 eV for holes and 0.1 for electrons, against a measured 1.2 and 2.8 (Supardan and colleagues, 2019)."], "against_photoemission": "This very pair wasn't compared. In the check's Ga₂O₃ on GaN, the insulator's conduction edge over the channel's valence edge is 0.38 eV below one group's measured value, and the barrier for holes is within 0.1 eV of one group's measured value. In the check's ZrO₂ on GaN, the insulator's conduction edge over the channel's valence edge is 0.32 eV below one group's measured value, and the barrier for holes is 0.75 eV above one group's measured value. This design may miss by another amount.", "quench_ps": 13.8, "partly_crystallised": false, "strongest_bragg_peak_of_the_cations": 0.219, "barriers_ev": {"electrons": 1.497, "holes": 1.001}, "r2scan_gap_at_one_k_point_ev": 2.426, "largest_force_left_ev_angstrom": 0.124, "structure_from_learned_potential": {"lattice_angstrom": [[9.567, 5.524, 0.0], [-9.567, 5.524, 0.0], [0.0, 0.0, 45.975]], "sites_fractional": [["Ga", 0.0135, 0.5006, 0.6101], ["Ga", 0.1667, 0.8286, 0.6086], ["Ga", 0.0028, 0.9975, 0.6123], ["Ga", 0.1692, 0.3295, 0.6105], ["Ga", 0.3432, 0.6703, 0.608], ["Ga", 0.337, 0.167, 0.6073], ["Ga", 0.5039, 0.5027, 0.6107], ["Ga", 0.6746, 0.8376, 0.611], ["Ga", 0.5019, 0.9998, 0.6081], ["Ga", 0.6728, 0.337, 0.6091], ["Ga", 0.839, 0.6662, 0.6121], ["Ga", 0.8292, 0.166, 0.6138], ["N", 0.1743, 0.6673, 0.595], ["N", 0.3338, 0.9968, 0.5953], ["N", 0.1666, 0.1639, 0.5963], ["N", 0.335, 0.4962, 0.5959], ["N", 0.5093, 0.8372, 0.5954], ["N", 0.5044, 0.3367, 0.5961], ["N", 0.6735, 0.6693, 0.5971], ["N", 0.8394, 0.0054, 0.5979], ["N", 0.668, 0.168, 0.596], ["N", 0.8454, 0.5042, 0.5967], ["N", 0.0009, 0.8319, 0.5967], ["N", 0.9996, 0.3274, 0.5978], ["Ga", 0.1674, 0.6665, 0.5531], ["Ga", 0.3333, 0.9991, 0.5531], ["Ga", 0.1656, 0.166, 0.5538], ["Ga", 0.3335, 0.4988, 0.5537], ["Ga", 0.5017, 0.8338, 0.5533], ["Ga", 0.5009, 0.3345, 0.5536], ["Ga", 0.668, 0.6674, 0.5544], ["Ga", 0.8343, 0.0013, 0.5549], ["Ga", 0.6676, 0.1671, 0.5538], ["Ga", 0.8356, 0.5016, 0.5541], ["Ga", 0.9994, 0.8332, 0.5541], ["Ga", 0.9993, 0.3318, 0.5546], ["N", 0.0, 0.5, 0.5399], ["N", 0.1667, 0.8333, 0.5399], ["N", 0.0, 0.0, 0.5399], ["N", 0.1667, 0.3333, 0.5399], ["N", 0.3333, 0.6667, 0.5399], ["N", 0.3333, 0.1667, 0.5399], ["N", 0.5, 0.5, 0.5399], ["N", 0.6667, 0.8333, 0.5399], ["N", 0.5, 0.0, 0.5399], ["N", 0.6667, 0.3333, 0.5399], ["N", 0.8333, 0.6667, 0.5399], ["N", 0.8333, 0.1667, 0.5399], ["Ga", 0.0, 0.5, 0.4973], ["Ga", 0.1667, 0.8333, 0.4973], ["Ga", 0.0, 0.0, 0.4973], ["Ga", 0.1667, 0.3333, 0.4973], ["Ga", 0.3333, 0.6667, 0.4973], ["Ga", 0.3333, 0.1667, 0.4973], ["Ga", 0.5, 0.5, 0.4973], ["Ga", 0.6667, 0.8333, 0.4973], ["Ga", 0.5, 0.0, 0.4973], ["Ga", 0.6667, 0.3333, 0.4973], ["Ga", 0.8333, 0.6667, 0.4973], ["Ga", 0.8333, 0.1667, 0.4973], ["N", 0.1667, 0.6667, 0.4834], ["N", 0.3333, 1.0, 0.4834], ["N", 0.1667, 0.1667, 0.4834], ["N", 0.3333, 0.5, 0.4834], ["N", 0.5, 0.8333, 0.4834], ["N", 0.5, 0.3333, 0.4834], ["N", 0.6667, 0.6667, 0.4834], ["N", 0.8333, 1.0, 0.4834], ["N", 0.6667, 0.1667, 0.4834], ["N", 0.8333, 0.5, 0.4834], ["N", 0.0, 0.8333, 0.4834], ["N", 1.0, 0.3333, 0.4834], ["Ga", 0.1667, 0.6667, 0.4408], ["Ga", 0.3333, 1.0, 0.4408], ["Ga", 0.1667, 0.1667, 0.4408], ["Ga", 0.3333, 0.5, 0.4408], ["Ga", 0.5, 0.8333, 0.4408], ["Ga", 0.5, 0.3333, 0.4408], ["Ga", 0.6667, 0.6667, 0.4408], ["Ga", 0.8333, 1.0, 0.4408], ["Ga", 0.6667, 0.1667, 0.4408], ["Ga", 0.8333, 0.5, 0.4408], ["Ga", 0.0, 0.8333, 0.4408], ["Ga", 1.0, 0.3333, 0.4408], ["N", 0.0, 0.5, 0.4269], ["N", 0.1667, 0.8333, 0.4269], ["N", 0.0, 0.0, 0.4269], ["N", 0.1667, 0.3333, 0.4269], ["N", 0.3333, 0.6667, 0.4269], ["N", 0.3333, 0.1667, 0.4269], ["N", 0.5, 0.5, 0.4269], ["N", 0.6667, 0.8333, 0.4269], ["N", 0.5, 0.0, 0.4269], ["N", 0.6667, 0.3333, 0.4269], ["N", 0.8333, 0.6667, 0.4269], ["N", 0.8333, 0.1667, 0.4269], ["Ga", 0.0, 0.5, 0.3843], ["Ga", 0.1667, 0.8333, 0.3843], ["Ga", 0.0, 0.0, 0.3843], ["Ga", 0.1667, 0.3333, 0.3843], ["Ga", 0.3333, 0.6667, 0.3843], ["Ga", 0.3333, 0.1667, 0.3843], ["Ga", 0.5, 0.5, 0.3843], ["Ga", 0.6667, 0.8333, 0.3843], ["Ga", 0.5, 0.0, 0.3843], ["Ga", 0.6667, 0.3333, 0.3843], ["Ga", 0.8333, 0.6667, 0.3843], ["Ga", 0.8333, 0.1667, 0.3843], ["N", 0.1667, 0.6667, 0.3704], ["N", 0.3333, 1.0, 0.3704], ["N", 0.1667, 0.1667, 0.3704], ["N", 0.3333, 0.5, 0.3704], ["N", 0.5, 0.8333, 0.3704], ["N", 0.5, 0.3333, 0.3704], ["N", 0.6667, 0.6667, 0.3704], ["N", 0.8333, 1.0, 0.3704], ["N", 0.6667, 0.1667, 0.3704], ["N", 0.8333, 0.5, 0.3704], ["N", 0.0, 0.8333, 0.3704], ["N", 1.0, 0.3333, 0.3704], ["H", 0.3333, 1.0, 0.3482], ["H", 0.1667, 0.1667, 0.3482], ["H", 0.3333, 0.5, 0.3482], ["H", 0.5, 0.8333, 0.3482], ["H", 0.6667, 0.6667, 0.3482], ["H", 0.6667, 0.1667, 0.3482], ["H", 0.8333, 0.5, 0.3482], ["H", 0.0, 0.8333, 0.3482], ["H", 1.0, 0.3333, 0.3482], ["Ga", 0.9975, 0.4996, 0.0005], ["Ga", 0.168, 0.8334, 0.9997], ["Ga", 0.9985, 0.9926, 0.0], ["Ga", 0.1593, 0.3286, 0.0003], ["Ga", 0.3297, 0.6613, 0.001], ["Ga", 0.3306, 0.1697, 0.9976], ["Ga", 0.4957, 0.4966, 0.0022], ["Ga", 0.6649, 0.8322, 0.0024], ["Ga", 0.5, 0.9975, 0.9979], ["Ga", 0.6602, 0.3305, 0.9976], ["Ga", 0.8327, 0.6639, 0.0012], ["Ga", 0.8288, 0.1624, 0.0028], ["N", 0.165, 0.6662, 0.0144], ["N", 0.3351, 0.0035, 0.0116], ["N", 0.164, 0.1639, 0.0137], ["N", 0.3272, 0.4939, 0.0142], ["N", 0.4974, 0.8316, 0.0143], ["N", 0.4956, 0.3299, 0.0141], ["N", 0.6655, 0.6652, 0.0144], ["N", 0.8337, 0.997, 0.0146], ["N", 0.661, 0.1648, 0.0134], ["N", 0.8267, 0.4948, 0.0135], ["N", 1.0, 0.828, 0.0146], ["N", 0.9957, 0.3312, 0.0148], ["Ga", 0.1663, 0.6668, 0.0565], ["Ga", 0.3341, 0.0012, 0.0553], ["Ga", 0.1671, 0.1665, 0.0561], ["Ga", 0.3322, 0.499, 0.0567], ["Ga", 0.4995, 0.8337, 0.0566], ["Ga", 0.4994, 0.332, 0.0562], ["Ga", 0.6669, 0.6665, 0.0569], ["Ga", 0.8342, 0.9998, 0.0569], ["Ga", 0.665, 0.1667, 0.056], ["Ga", 0.832, 0.4986, 0.0561], ["Ga", 0.0004, 0.8328, 0.0567], ["Ga", 0.0001, 0.3335, 0.0568], ["N", 0.0, 0.5, 0.0704], ["N", 0.1667, 0.8333, 0.0704], ["N", 0.0, 0.0, 0.0704], ["N", 0.1667, 0.3333, 0.0704], ["N", 0.3333, 0.6667, 0.0704], ["N", 0.3333, 0.1667, 0.0704], ["N", 0.5, 0.5, 0.0704], ["N", 0.6667, 0.8333, 0.0704], ["N", 0.5, 0.0, 0.0704], ["N", 0.6667, 0.3333, 0.0704], ["N", 0.8333, 0.6667, 0.0704], ["N", 0.8333, 0.1667, 0.0704], ["Ga", 0.0, 0.5, 0.113], ["Ga", 0.1667, 0.8333, 0.113], ["Ga", 0.0, 0.0, 0.113], ["Ga", 0.1667, 0.3333, 0.113], ["Ga", 0.3333, 0.6667, 0.113], ["Ga", 0.3333, 0.1667, 0.113], ["Ga", 0.5, 0.5, 0.113], ["Ga", 0.6667, 0.8333, 0.113], ["Ga", 0.5, 0.0, 0.113], ["Ga", 0.6667, 0.3333, 0.113], ["Ga", 0.8333, 0.6667, 0.113], ["Ga", 0.8333, 0.1667, 0.113], ["N", 0.1667, 0.6667, 0.1269], ["N", 0.3333, 1.0, 0.1269], ["N", 0.1667, 0.1667, 0.1269], ["N", 0.3333, 0.5, 0.1269], ["N", 0.5, 0.8333, 0.1269], ["N", 0.5, 0.3333, 0.1269], ["N", 0.6667, 0.6667, 0.1269], ["N", 0.8333, 1.0, 0.1269], ["N", 0.6667, 0.1667, 0.1269], ["N", 0.8333, 0.5, 0.1269], ["N", 0.0, 0.8333, 0.1269], ["N", 1.0, 0.3333, 0.1269], ["Ga", 0.1667, 0.6667, 0.1695], ["Ga", 0.3333, 1.0, 0.1695], ["Ga", 0.1667, 0.1667, 0.1695], ["Ga", 0.3333, 0.5, 0.1695], ["Ga", 0.5, 0.8333, 0.1695], ["Ga", 0.5, 0.3333, 0.1695], ["Ga", 0.6667, 0.6667, 0.1695], ["Ga", 0.8333, 1.0, 0.1695], ["Ga", 0.6667, 0.1667, 0.1695], ["Ga", 0.8333, 0.5, 0.1695], ["Ga", 0.0, 0.8333, 0.1695], ["Ga", 1.0, 0.3333, 0.1695], ["N", 0.0, 0.5, 0.1834], ["N", 0.1667, 0.8333, 0.1834], ["N", 0.0, 0.0, 0.1834], ["N", 0.1667, 0.3333, 0.1834], ["N", 0.3333, 0.6667, 0.1834], ["N", 0.3333, 0.1667, 0.1834], ["N", 0.5, 0.5, 0.1834], ["N", 0.6667, 0.8333, 0.1834], ["N", 0.5, 0.0, 0.1834], ["N", 0.6667, 0.3333, 0.1834], ["N", 0.8333, 0.6667, 0.1834], ["N", 0.8333, 0.1667, 0.1834], ["Ga", 0.0, 0.5, 0.226], ["Ga", 0.1667, 0.8333, 0.226], ["Ga", 0.0, 0.0, 0.226], ["Ga", 0.1667, 0.3333, 0.226], ["Ga", 0.3333, 0.6667, 0.226], ["Ga", 0.3333, 0.1667, 0.226], ["Ga", 0.5, 0.5, 0.226], ["Ga", 0.6667, 0.8333, 0.226], ["Ga", 0.5, 0.0, 0.226], ["Ga", 0.6667, 0.3333, 0.226], ["Ga", 0.8333, 0.6667, 0.226], ["Ga", 0.8333, 0.1667, 0.226], ["N", 0.1667, 0.6667, 0.2399], ["N", 0.3333, 1.0, 0.2399], ["N", 0.1667, 0.1667, 0.2399], ["N", 0.3333, 0.5, 0.2399], ["N", 0.5, 0.8333, 0.2399], ["N", 0.5, 0.3333, 0.2399], ["N", 0.6667, 0.6667, 0.2399], ["N", 0.8333, 1.0, 0.2399], ["N", 0.6667, 0.1667, 0.2399], ["N", 0.8333, 0.5, 0.2399], ["N", 0.0, 0.8333, 0.2399], ["N", 1.0, 0.3333, 0.2399], ["H", 0.3333, 1.0, 0.2621], ["H", 0.1667, 0.1667, 0.2621], ["H", 0.3333, 0.5, 0.2621], ["H", 0.5, 0.8333, 0.2621], ["H", 0.6667, 0.6667, 0.2621], ["H", 0.6667, 0.1667, 0.2621], ["H", 0.8333, 0.5, 0.2621], ["H", 0.0, 0.8333, 0.2621], ["H", 1.0, 0.3333, 0.2621], ["O", 0.832, 0.1662, 0.7456], ["O", 0.7573, 0.0159, 0.907], ["O", 0.9071, 0.4306, 0.6951], ["Zr", 0.1304, 0.911, 0.8302], ["Ga", 0.7263, 0.7285, 0.8329], ["Zr", 0.173, 0.2765, 0.8744], ["O", 0.123, 0.3873, 0.7325], ["O", 0.7209, 0.312, 0.7502], ["Zr", 0.6684, 0.7091, 0.7487], ["O", 0.077, 0.5197, 0.649], ["O", 0.4025, 0.909, 0.7366], ["O", 0.6219, 0.5856, 0.9132], ["Ga", 0.3814, 0.7471, 0.7177], ["Ga", 0.3245, 0.9835, 0.662], ["O", 0.3265, 0.3568, 0.839], ["O", 0.0802, 0.7759, 0.7988], ["O", 0.6412, 0.1223, 0.7009], ["Zr", 0.611, 0.0926, 0.7456], ["O", 0.1081, 0.0858, 0.8513], ["O", 0.9159, 0.829, 0.8422], ["O", 0.974, 0.7477, 0.7056], ["O", 0.895, 0.5868, 0.9017], ["O", 0.1697, 0.8179, 0.6493], ["O", 0.5433, 0.8367, 0.6955], ["Ga", 0.9648, 0.3208, 0.9479], ["O", 0.5454, 0.4935, 0.7442], ["O", 0.5094, 0.9691, 0.9571], ["Ga", 0.3078, 0.0096, 0.7331], ["Ga", 0.0189, 0.0168, 0.742], ["Ga", 0.2315, 0.5101, 0.6655], ["O", 0.1869, 0.3308, 0.6519], ["O", 0.0321, 0.0626, 0.7036], ["O", 0.0081, 0.5546, 0.7557], ["Zr", 0.0081, 0.7503, 0.9324], ["O", 0.6152, 0.3195, 0.9587], ["O", 0.9313, 0.1568, 0.8633], ["Ga", 0.1328, 0.1455, 0.9444], ["Zr", 0.4827, 0.7837, 0.7915], ["Ga", 0.8249, 0.0625, 0.7775], ["O", 0.4459, 0.7684, 0.839], ["O", 0.8163, 0.1524, 0.9624], ["O", 0.025, 0.9768, 0.9613], ["Zr", 0.4998, 0.359, 0.9328], ["Zr", 0.3314, 0.7866, 0.9353], ["Ga", 0.7334, 0.2901, 0.6789], ["O", 0.522, 0.2362, 0.8322], ["O", 0.3247, 0.1424, 0.6468], ["O", 0.0001, 0.0801, 0.7781], ["O", 0.7116, 0.837, 0.863], ["O", 0.6611, 0.5546, 0.8517], ["O", 0.6055, 0.3551, 0.8944], ["O", 0.2898, 0.624, 0.7947], ["O", 0.693, 0.3721, 0.6479], ["Zr", 0.0434, 0.6465, 0.679], ["Zr", 0.4888, 0.0457, 0.8324], ["O", 0.6757, 0.8344, 0.961], ["O", 0.1331, 0.9411, 0.7489], ["Zr", 0.9217, 0.9681, 0.8768], ["O", 0.2048, 0.6878, 0.7013], ["O", 0.7799, 0.1599, 0.6534], ["O", 0.4836, 0.9882, 0.649], ["O", 0.3198, 0.2069, 0.9566], ["Zr", 0.9392, 0.3775, 0.7357], ["Zr", 0.0227, 0.5136, 0.8856], ["O", 0.5143, 0.5121, 0.9623], ["Ga", 0.7964, 0.1789, 0.8848], ["Zr", 0.1993, 0.171, 0.6775], ["Zr", 0.0015, 0.7253, 0.76], ["Ga", 0.6692, 0.5151, 0.6709], ["O", 0.0736, 0.142, 0.9073], ["O", 0.9874, 0.4851, 0.9613], ["O", 0.1853, 0.4663, 0.8781], ["O", 0.7836, 0.1372, 0.8082], ["O", 0.8081, 0.6713, 0.7672], ["Zr", 0.2422, 0.5727, 0.8352], ["Zr", 0.4913, 0.3548, 0.8579], ["O", 0.4637, 0.8053, 0.9051], ["O", 0.3304, 0.6543, 0.9615], ["O", 0.1013, 0.6145, 0.8477], ["O", 0.3034, 0.9394, 0.8498], ["Ga", 0.5655, 0.864, 0.8724], ["O", 0.8319, 0.677, 0.9601], ["O", 0.1141, 0.2945, 0.9603], ["O", 0.3544, 0.3089, 0.8945], ["O", 0.294, 0.3329, 0.7733], ["O", 0.4638, 0.1666, 0.746], ["O", 0.8415, 0.8735, 0.7301], ["O", 0.8577, 0.3467, 0.8591], ["O", 0.4977, 0.9768, 0.7928], ["Ga", 0.6677, 0.6751, 0.9477], ["O", 0.2376, 0.0723, 0.8044], ["O", 0.6296, 0.7205, 0.7998], ["O", 0.9752, 0.8618, 0.9046], ["O", 0.8488, 0.6637, 0.6538], ["O", 0.0103, 0.9879, 0.6524], ["Ga", 0.5875, 0.3559, 0.7369], ["O", 0.9234, 0.3241, 0.91], ["Zr", 0.3238, 0.4405, 0.7363], ["Ga", 0.5319, 0.6854, 0.6721], ["Ga", 0.7295, 0.549, 0.8888], ["O", 0.3578, 0.5649, 0.6966], ["O", 0.3119, 0.2973, 0.708], ["Ga", 0.6801, 0.9909, 0.9428], ["O", 0.6592, 0.9127, 0.7627], ["O", 0.2684, 0.0263, 0.6953], ["O", 0.4475, 0.6702, 0.7482], ["O", 0.1842, 0.8324, 0.9591], ["O", 0.6392, 0.3828, 0.6985], ["O", 0.6195, 0.0542, 0.8648], ["O", 0.5296, 0.5277, 0.6508], ["Ga", 0.6338, 0.9923, 0.671], ["Ga", 0.9147, 0.2637, 0.8317], ["O", 0.147, 0.6911, 0.912], ["Zr", 0.8842, 0.8457, 0.686], ["Zr", 0.1897, 0.2207, 0.8047], ["O", 0.3755, 0.6634, 0.6467], ["O", 0.6847, 0.8547, 0.6517], ["O", 0.1013, 0.3487, 0.8226], ["O", 0.6782, 0.6748, 0.6957]]}, "structure_after_r2scan": {"lattice_angstrom": [[9.567, 5.524, 0.0], [-9.567, 5.524, 0.0], [0.0, 0.0, 45.975]], "sites_fractional": [["Ga", 0.0127, 0.502, 0.6103], ["Ga", 0.1664, 0.8299, 0.6088], ["Ga", 0.0023, 0.9988, 0.6123], ["Ga", 0.1692, 0.3312, 0.6105], ["Ga", 0.3429, 0.6717, 0.608], ["Ga", 0.3367, 0.1687, 0.6075], ["Ga", 0.5034, 0.5042, 0.6107], ["Ga", 0.6744, 0.839, 0.6112], ["Ga", 0.5012, 0.0013, 0.6083], ["Ga", 0.6725, 0.3383, 0.6092], ["Ga", 0.8384, 0.6675, 0.6122], ["Ga", 0.829, 0.1675, 0.6137], ["N", 0.1742, 0.6687, 0.5951], ["N", 0.3334, 0.9985, 0.5954], ["N", 0.1665, 0.1654, 0.5963], ["N", 0.335, 0.498, 0.5959], ["N", 0.5092, 0.8389, 0.5955], ["N", 0.5042, 0.3381, 0.5962], ["N", 0.6732, 0.6708, 0.5972], ["N", 0.8391, 0.0066, 0.5978], ["N", 0.6676, 0.1694, 0.5961], ["N", 0.8449, 0.5054, 0.5968], ["N", 0.0008, 0.8331, 0.5967], ["N", 0.9998, 0.3293, 0.5979], ["Ga", 0.1673, 0.6667, 0.5533], ["Ga", 0.3332, 0.9993, 0.5532], ["Ga", 0.1655, 0.1662, 0.5539], ["Ga", 0.3335, 0.499, 0.5538], ["Ga", 0.5018, 0.8342, 0.5535], ["Ga", 0.5009, 0.3347, 0.5537], ["Ga", 0.668, 0.6676, 0.5545], ["Ga", 0.8344, 0.0015, 0.5549], ["Ga", 0.6675, 0.1672, 0.5539], ["Ga", 0.8357, 0.5018, 0.5543], ["Ga", 0.9993, 0.8332, 0.5542], ["Ga", 0.9992, 0.332, 0.5547], ["N", 0.0, 0.5, 0.5399], ["N", 0.1667, 0.8333, 0.5399], ["N", 0.0, 0.0, 0.5399], ["N", 0.1667, 0.3333, 0.5399], ["N", 0.3333, 0.6667, 0.5399], ["N", 0.3333, 0.1667, 0.5399], ["N", 0.5, 0.5, 0.5399], ["N", 0.6667, 0.8333, 0.5399], ["N", 0.5, 0.0, 0.5399], ["N", 0.6667, 0.3333, 0.5399], ["N", 0.8333, 0.6667, 0.5399], ["N", 0.8333, 0.1667, 0.5399], ["Ga", 0.0, 0.5, 0.4973], ["Ga", 0.1667, 0.8333, 0.4973], ["Ga", 0.0, 0.0, 0.4973], ["Ga", 0.1667, 0.3333, 0.4973], ["Ga", 0.3333, 0.6667, 0.4973], ["Ga", 0.3333, 0.1667, 0.4973], ["Ga", 0.5, 0.5, 0.4973], ["Ga", 0.6667, 0.8333, 0.4973], ["Ga", 0.5, 0.0, 0.4973], ["Ga", 0.6667, 0.3333, 0.4973], ["Ga", 0.8333, 0.6667, 0.4973], ["Ga", 0.8333, 0.1667, 0.4973], ["N", 0.1667, 0.6667, 0.4834], ["N", 0.3333, 1.0, 0.4834], ["N", 0.1667, 0.1667, 0.4834], ["N", 0.3333, 0.5, 0.4834], ["N", 0.5, 0.8333, 0.4834], ["N", 0.5, 0.3333, 0.4834], ["N", 0.6667, 0.6667, 0.4834], ["N", 0.8333, 1.0, 0.4834], ["N", 0.6667, 0.1667, 0.4834], ["N", 0.8333, 0.5, 0.4834], ["N", 0.0, 0.8333, 0.4834], ["N", 1.0, 0.3333, 0.4834], ["Ga", 0.1667, 0.6667, 0.4408], ["Ga", 0.3333, 1.0, 0.4408], ["Ga", 0.1667, 0.1667, 0.4408], ["Ga", 0.3333, 0.5, 0.4408], ["Ga", 0.5, 0.8333, 0.4408], ["Ga", 0.5, 0.3333, 0.4408], ["Ga", 0.6667, 0.6667, 0.4408], ["Ga", 0.8333, 1.0, 0.4408], ["Ga", 0.6667, 0.1667, 0.4408], ["Ga", 0.8333, 0.5, 0.4408], ["Ga", 0.0, 0.8333, 0.4408], ["Ga", 1.0, 0.3333, 0.4408], ["N", 0.0, 0.5, 0.4269], ["N", 0.1667, 0.8333, 0.4269], ["N", 0.0, 0.0, 0.4269], ["N", 0.1667, 0.3333, 0.4269], ["N", 0.3333, 0.6667, 0.4269], ["N", 0.3333, 0.1667, 0.4269], ["N", 0.5, 0.5, 0.4269], ["N", 0.6667, 0.8333, 0.4269], ["N", 0.5, 0.0, 0.4269], ["N", 0.6667, 0.3333, 0.4269], ["N", 0.8333, 0.6667, 0.4269], ["N", 0.8333, 0.1667, 0.4269], ["Ga", 0.0, 0.5, 0.3843], ["Ga", 0.1667, 0.8333, 0.3843], ["Ga", 0.0, 0.0, 0.3843], ["Ga", 0.1667, 0.3333, 0.3843], ["Ga", 0.3333, 0.6667, 0.3843], ["Ga", 0.3333, 0.1667, 0.3843], ["Ga", 0.5, 0.5, 0.3843], ["Ga", 0.6667, 0.8333, 0.3843], ["Ga", 0.5, 0.0, 0.3843], ["Ga", 0.6667, 0.3333, 0.3843], ["Ga", 0.8333, 0.6667, 0.3843], ["Ga", 0.8333, 0.1667, 0.3843], ["N", 0.1667, 0.6667, 0.3704], ["N", 0.3333, 1.0, 0.3704], ["N", 0.1667, 0.1667, 0.3704], ["N", 0.3333, 0.5, 0.3704], ["N", 0.5, 0.8333, 0.3704], ["N", 0.5, 0.3333, 0.3704], ["N", 0.6667, 0.6667, 0.3704], ["N", 0.8333, 1.0, 0.3704], ["N", 0.6667, 0.1667, 0.3704], ["N", 0.8333, 0.5, 0.3704], ["N", 0.0, 0.8333, 0.3704], ["N", 1.0, 0.3333, 0.3704], ["H", 0.3333, 1.0, 0.3482], ["H", 0.1667, 0.1667, 0.3482], ["H", 0.3333, 0.5, 0.3482], ["H", 0.5, 0.8333, 0.3482], ["H", 0.6667, 0.6667, 0.3482], ["H", 0.6667, 0.1667, 0.3482], ["H", 0.8333, 0.5, 0.3482], ["H", 0.0, 0.8333, 0.3482], ["H", 1.0, 0.3333, 0.3482], ["Ga", 0.9969, 0.5, 0.0004], ["Ga", 0.1672, 0.8339, 0.9996], ["Ga", 0.9985, 0.9933, 0.9998], ["Ga", 0.1583, 0.3291, 0.0003], ["Ga", 0.3289, 0.6619, 0.0006], ["Ga", 0.33, 0.1707, 0.9974], ["Ga", 0.4951, 0.4973, 0.002], ["Ga", 0.6643, 0.8331, 0.0021], ["Ga", 0.4989, 0.998, 0.998], ["Ga", 0.6595, 0.331, 0.9972], ["Ga", 0.832, 0.6645, 0.001], ["Ga", 0.8281, 0.1632, 0.0025], ["N", 0.1646, 0.6668, 0.0143], ["N", 0.3343, 0.0042, 0.0116], ["N", 0.1637, 0.1646, 0.0136], ["N", 0.3267, 0.4946, 0.0141], ["N", 0.4968, 0.8319, 0.0142], ["N", 0.4951, 0.3306, 0.0139], ["N", 0.665, 0.6662, 0.0143], ["N", 0.8335, 0.9977, 0.0144], ["N", 0.6605, 0.1655, 0.0133], ["N", 0.8261, 0.4955, 0.0134], ["N", 0.9994, 0.8286, 0.0145], ["N", 0.9949, 0.3315, 0.0148], ["Ga", 0.1662, 0.6668, 0.0564], ["Ga", 0.334, 0.0014, 0.0553], ["Ga", 0.167, 0.1666, 0.056], ["Ga", 0.332, 0.4991, 0.0566], ["Ga", 0.4993, 0.8336, 0.0565], ["Ga", 0.4993, 0.332, 0.0561], ["Ga", 0.6669, 0.6667, 0.0568], ["Ga", 0.8342, 0.9999, 0.0568], ["Ga", 0.6649, 0.1668, 0.056], ["Ga", 0.8318, 0.4987, 0.056], ["Ga", 0.0003, 0.8327, 0.0566], ["Ga", 0.9999, 0.3336, 0.0568], ["N", 0.0, 0.5, 0.0704], ["N", 0.1667, 0.8333, 0.0704], ["N", 0.0, 0.0, 0.0704], ["N", 0.1667, 0.3333, 0.0704], ["N", 0.3333, 0.6667, 0.0704], ["N", 0.3333, 0.1667, 0.0704], ["N", 0.5, 0.5, 0.0704], ["N", 0.6667, 0.8333, 0.0704], ["N", 0.5, 0.0, 0.0704], ["N", 0.6667, 0.3333, 0.0704], ["N", 0.8333, 0.6667, 0.0704], ["N", 0.8333, 0.1667, 0.0704], ["Ga", 0.0, 0.5, 0.113], ["Ga", 0.1667, 0.8333, 0.113], ["Ga", 0.0, 0.0, 0.113], ["Ga", 0.1667, 0.3333, 0.113], ["Ga", 0.3333, 0.6667, 0.113], ["Ga", 0.3333, 0.1667, 0.113], ["Ga", 0.5, 0.5, 0.113], ["Ga", 0.6667, 0.8333, 0.113], ["Ga", 0.5, 0.0, 0.113], ["Ga", 0.6667, 0.3333, 0.113], ["Ga", 0.8333, 0.6667, 0.113], ["Ga", 0.8333, 0.1667, 0.113], ["N", 0.1667, 0.6667, 0.1269], ["N", 0.3333, 1.0, 0.1269], ["N", 0.1667, 0.1667, 0.1269], ["N", 0.3333, 0.5, 0.1269], ["N", 0.5, 0.8333, 0.1269], ["N", 0.5, 0.3333, 0.1269], ["N", 0.6667, 0.6667, 0.1269], ["N", 0.8333, 1.0, 0.1269], ["N", 0.6667, 0.1667, 0.1269], ["N", 0.8333, 0.5, 0.1269], ["N", 0.0, 0.8333, 0.1269], ["N", 1.0, 0.3333, 0.1269], ["Ga", 0.1667, 0.6667, 0.1695], ["Ga", 0.3333, 1.0, 0.1695], ["Ga", 0.1667, 0.1667, 0.1695], ["Ga", 0.3333, 0.5, 0.1695], ["Ga", 0.5, 0.8333, 0.1695], ["Ga", 0.5, 0.3333, 0.1695], ["Ga", 0.6667, 0.6667, 0.1695], ["Ga", 0.8333, 1.0, 0.1695], ["Ga", 0.6667, 0.1667, 0.1695], ["Ga", 0.8333, 0.5, 0.1695], ["Ga", 0.0, 0.8333, 0.1695], ["Ga", 1.0, 0.3333, 0.1695], ["N", 0.0, 0.5, 0.1834], ["N", 0.1667, 0.8333, 0.1834], ["N", 0.0, 0.0, 0.1834], ["N", 0.1667, 0.3333, 0.1834], ["N", 0.3333, 0.6667, 0.1834], ["N", 0.3333, 0.1667, 0.1834], ["N", 0.5, 0.5, 0.1834], ["N", 0.6667, 0.8333, 0.1834], ["N", 0.5, 0.0, 0.1834], ["N", 0.6667, 0.3333, 0.1834], ["N", 0.8333, 0.6667, 0.1834], ["N", 0.8333, 0.1667, 0.1834], ["Ga", 0.0, 0.5, 0.226], ["Ga", 0.1667, 0.8333, 0.226], ["Ga", 0.0, 0.0, 0.226], ["Ga", 0.1667, 0.3333, 0.226], ["Ga", 0.3333, 0.6667, 0.226], ["Ga", 0.3333, 0.1667, 0.226], ["Ga", 0.5, 0.5, 0.226], ["Ga", 0.6667, 0.8333, 0.226], ["Ga", 0.5, 0.0, 0.226], ["Ga", 0.6667, 0.3333, 0.226], ["Ga", 0.8333, 0.6667, 0.226], ["Ga", 0.8333, 0.1667, 0.226], ["N", 0.1667, 0.6667, 0.2399], ["N", 0.3333, 1.0, 0.2399], ["N", 0.1667, 0.1667, 0.2399], ["N", 0.3333, 0.5, 0.2399], ["N", 0.5, 0.8333, 0.2399], ["N", 0.5, 0.3333, 0.2399], ["N", 0.6667, 0.6667, 0.2399], ["N", 0.8333, 1.0, 0.2399], ["N", 0.6667, 0.1667, 0.2399], ["N", 0.8333, 0.5, 0.2399], ["N", 0.0, 0.8333, 0.2399], ["N", 1.0, 0.3333, 0.2399], ["H", 0.3333, 1.0, 0.2621], ["H", 0.1667, 0.1667, 0.2621], ["H", 0.3333, 0.5, 0.2621], ["H", 0.5, 0.8333, 0.2621], ["H", 0.6667, 0.6667, 0.2621], ["H", 0.6667, 0.1667, 0.2621], ["H", 0.8333, 0.5, 0.2621], ["H", 0.0, 0.8333, 0.2621], ["H", 1.0, 0.3333, 0.2621], ["O", 0.8294, 0.1732, 0.7457], ["O", 0.7546, 0.0211, 0.9068], ["O", 0.9037, 0.4355, 0.6952], ["Zr", 0.1246, 0.9197, 0.8299], ["Ga", 0.7211, 0.736, 0.8323], ["Zr", 0.1677, 0.2804, 0.8753], ["O", 0.1177, 0.3935, 0.7331], ["O", 0.7171, 0.3179, 0.7503], ["Zr", 0.6617, 0.7123, 0.7491], ["O", 0.0742, 0.5227, 0.6493], ["O", 0.3995, 0.9145, 0.7367], ["O", 0.6204, 0.5888, 0.9129], ["Ga", 0.3784, 0.7525, 0.7178], ["Ga", 0.3222, 0.9862, 0.6624], ["O", 0.318, 0.3665, 0.8393], ["O", 0.0666, 0.7823, 0.7988], ["O", 0.6386, 0.1267, 0.7006], ["Zr", 0.6079, 0.0984, 0.7453], ["O", 0.1033, 0.0923, 0.852], ["O", 0.9098, 0.8398, 0.8418], ["O", 0.9708, 0.7527, 0.7055], ["O", 0.8915, 0.5922, 0.9018], ["O", 0.1676, 0.8208, 0.6494], ["O", 0.539, 0.84, 0.6953], ["Ga", 0.9623, 0.3206, 0.9475], ["O", 0.5386, 0.4978, 0.7438], ["O", 0.5061, 0.9696, 0.9573], ["Ga", 0.3034, 0.014, 0.7335], ["Ga", 0.0138, 0.0239, 0.7422], ["Ga", 0.2281, 0.512, 0.6656], ["O", 0.186, 0.3331, 0.6518], ["O", 0.0253, 0.0646, 0.7036], ["O", 0.0063, 0.5657, 0.7551], ["Zr", 0.0054, 0.758, 0.9321], ["O", 0.6149, 0.3227, 0.9582], ["O", 0.9251, 0.1628, 0.8631], ["Ga", 0.1317, 0.1476, 0.9442], ["Zr", 0.4745, 0.79, 0.7912], ["Ga", 0.8188, 0.0697, 0.7779], ["O", 0.4384, 0.7674, 0.8388], ["O", 0.8131, 0.1529, 0.9622], ["O", 0.0251, 0.978, 0.961], ["Zr", 0.4986, 0.3623, 0.9326], ["Zr", 0.3276, 0.7881, 0.9354], ["Ga", 0.7304, 0.2945, 0.679], ["O", 0.5137, 0.2451, 0.8323], ["O", 0.3223, 0.1448, 0.647], ["O", 0.9945, 0.0876, 0.7783], ["O", 0.7042, 0.8423, 0.8626], ["O", 0.6574, 0.5624, 0.8513], ["O", 0.601, 0.36, 0.8936], ["O", 0.2806, 0.6328, 0.7943], ["O", 0.6897, 0.3743, 0.648], ["Zr", 0.0407, 0.6514, 0.6792], ["Zr", 0.4844, 0.0559, 0.8325], ["O", 0.6743, 0.8367, 0.9608], ["O", 0.1282, 0.9479, 0.7491], ["Zr", 0.9131, 0.9736, 0.877], ["O", 0.2026, 0.6928, 0.7014], ["O", 0.7787, 0.1619, 0.6531], ["O", 0.4812, 0.9907, 0.6491], ["O", 0.3182, 0.2077, 0.9564], ["Zr", 0.9349, 0.3856, 0.736], ["Zr", 0.0193, 0.5186, 0.8855], ["O", 0.5136, 0.5144, 0.9621], ["Ga", 0.7898, 0.184, 0.8849], ["Zr", 0.1947, 0.1721, 0.6775], ["Zr", 0.9926, 0.7321, 0.7596], ["Ga", 0.6676, 0.5198, 0.6711], ["O", 0.0668, 0.1462, 0.9079], ["O", 0.9868, 0.4849, 0.9612], ["O", 0.1783, 0.4692, 0.8779], ["O", 0.7746, 0.1438, 0.8083], ["O", 0.797, 0.6685, 0.7672], ["Zr", 0.235, 0.5727, 0.8344], ["Zr", 0.4849, 0.3649, 0.8577], ["O", 0.4616, 0.811, 0.9052], ["O", 0.3264, 0.654, 0.9612], ["O", 0.0953, 0.6156, 0.8474], ["O", 0.2985, 0.9464, 0.8493], ["Ga", 0.5557, 0.8659, 0.8716], ["O", 0.8308, 0.6797, 0.9599], ["O", 0.1114, 0.2946, 0.9605], ["O", 0.3494, 0.3138, 0.8948], ["O", 0.2899, 0.3429, 0.7741], ["O", 0.4606, 0.1717, 0.7458], ["O", 0.8377, 0.8757, 0.731], ["O", 0.8509, 0.3525, 0.8595], ["O", 0.4874, 0.9804, 0.7935], ["Ga", 0.6663, 0.6774, 0.9474], ["O", 0.2303, 0.0805, 0.8043], ["O", 0.6251, 0.7291, 0.7992], ["O", 0.9676, 0.8663, 0.9042], ["O", 0.8473, 0.6669, 0.6539], ["O", 0.0079, 0.9902, 0.6524], ["Ga", 0.5832, 0.3617, 0.737], ["O", 0.9192, 0.3276, 0.9099], ["Zr", 0.3178, 0.4444, 0.7364], ["Ga", 0.5285, 0.6881, 0.6722], ["Ga", 0.7272, 0.553, 0.888], ["O", 0.3539, 0.5671, 0.6967], ["O", 0.3009, 0.2959, 0.7089], ["Ga", 0.676, 0.9916, 0.9425], ["O", 0.6528, 0.9223, 0.7626], ["O", 0.2648, 0.0287, 0.6955], ["O", 0.4423, 0.6757, 0.7484], ["O", 0.181, 0.8333, 0.9592], ["O", 0.6372, 0.3886, 0.6988], ["O", 0.612, 0.0579, 0.8649], ["O", 0.5281, 0.531, 0.6507], ["Ga", 0.6318, 0.9963, 0.671], ["Ga", 0.9063, 0.2695, 0.8318], ["O", 0.1443, 0.6982, 0.9116], ["Zr", 0.8797, 0.8505, 0.6862], ["Zr", 0.1818, 0.2285, 0.8048], ["O", 0.3727, 0.6649, 0.6468], ["O", 0.6833, 0.8569, 0.6518], ["O", 0.0908, 0.3539, 0.8212], ["O", 0.6751, 0.6792, 0.6958]]}, "definitions": "The barrier for holes is the channel's valence edge less the insulator's, and that for electrons is the insulator's conduction edge less the channel's. By our own rule, the glass's valence edge passes over one filled level for every 20 anions, which in oxides usually puts it 0.2 to 0.7 eV under the highest, and with nitrogen can put it further. Its conduction edge passes over up to as many empty levels that are spread over fewer than ten atoms.", "run_times": ["r²SCAN and HSE06 on the channel's crystal (4 atoms): 11 s on 16 vCPUs (Intel Xeon).", "melt, quench and vibrations of the glass with PET-MAD, 6 runs (110 atoms): 1,661 to 1,994 s each on 4 vCPUs (AMD EPYC).", "r²SCAN relaxation of the glass in the DFT code, 6 runs (110 atoms): 145 to 671 s each on 16 vCPUs (AMD EPYC, Intel Xeon).", "levels of the glass in the DFT code, once with HSE06 and twice with dielectric-dependent PBE0, 6 runs (110 atoms): 253 to 833 s each on 16 vCPUs (AMD EPYC, Intel Xeon).", "melt and quench of the insulator on the channel with PET-MAD, 10 runs (287 atoms): 957 to 2,162 s each on 16 vCPUs (AMD EPYC).", "r²SCAN relaxation of the stack in the DFT code, 10 runs (377 atoms): 324 to 609 s each on 16 vCPUs (AMD EPYC, Intel Xeon)."]}